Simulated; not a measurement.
{"fragment": "Ru(EtCp)2", "formula": "RuC14H18", "covered_by": "(EtCp)*, 2 in the cell, or 1.3 a nm²", "abbreviations": {"EtCp": "ethylcyclopentadienyl, C7H9"}, "face": "Ru(0001)", "about": "Part of a network of reactions for the thermal atomic layer deposition of Ru on itself. The slab was cut from the crystal at rev-vdW-DF2's lattice (a = 2.711, c = 4.276 Å), and is 6.4 Å thick, with its lowest 50% of atoms held. In rev-vdW-DF2's tests of this slab with Cl, CO and an adatom, a finer k-mesh than the energies' moved an energy of adsorption by up to 0.01 eV (0.5%), a wider cell (where the site was the same) by 0.01 eV (0.6%), and more held layers by 0.07 eV (3.3%), where the percentages are of those energies' mean size.", "method": "Plane-wave PAW DFT in our DFT code. rev-vdW-DF2 made the structures and vibrations, from starts that learned potentials proposed, and r²SCAN+rVV10, optB88-vdW and RPBE are single points on those structures. optB88-vdW is close kin to rev-vdW-DF2, so their agreement shows little. RPBE has no dispersion, so it binds large fragments too weakly, to the slab and to each other. A star marks what is adsorbed. Energies are electronic, with no zero-point energy unless they say so. PET-MAD ran with D3 dispersion. The slab is Ru100, with its lowest 50 atoms held, in a cell of 1.59 nm² by 30 Å, with a dipole correction. Its k-mesh is 2×2 shifted for structures and 3×3 shifted for energies, which are extrapolated from a Gaussian smearing of 0.2 eV. Each energy had a search for lower electronic states. rev-vdW-DF2's also tested for a magnet, and the other methods have spin only where it found one. In a bond or a structure the slab's atoms are marked (s) and the layer's (l), and z is from the slab's highest atom under the layer alone. Atoms count as bonded within 1.22 times the sum of their covalent radii plus 0.1 Å, and hollows of different stacking aren't told apart. Wavenumbers are with the slab held still, so by the reduced mass the stretch of a bond to one of its atoms is too low, by up to about half where that atom is much the lighter. The layer is held still too, so the stretch of a heavy atom's bond to one of its light atoms can be several times too low. The layer's copies are spectators, and whatever the equation names is added to them. Every structure has that same count, which stay whole on the slab but are arranged anew, and its energy is taken against the layer alone, as its own search arranged it, which needn't be the lowest way. What is added can squeeze the spectators into the rest of a small cell, which can cost more than on a wide face at this coverage. Only a metal atom that is added, bare or in a complex, may bond to spectators, and not if one of its ligands is their like. Any other bond to one counts as another species, and so as another step. Whether such a layer would form, or last at a process's temperature, isn't tested here.", "the_layer_alone_in_rev-vdW-DF2": {"copies_by_their_bonds": {"C to 1 Ru (×5)": 2}}, "known_errors": ["Against 9 binding energies of H, O and small molecules on Ru, Rh and Ir, derived from measurements, the mean absolute error was 0.33 eV (29% of the mean size) in rev-vdW-DF2, 0.49 (43%) in r²SCAN+rVV10, 0.33 (29%) in optB88-vdW and 0.29 (25%) in RPBE. In rev-vdW-DF2, all of them were too strong. RPBE's error is mostly that of NH₃ and two alkanes, which it binds too weakly or not at all. In rev-vdW-DF2, 7 differences between them of over 0.2 eV (0.61 on average) were 25% off, and 100% had the right sign. So rev-vdW-DF2 missed our pass mark (0.2 eV and 25%, with differences under 50% off and 85% right in sign). Trends between faces are barely tested. No measured case had a halogen, a precursor or a large ligand, or was on Mo or a compound.", "In all 26 whole reactions that were checked against tabulated enthalpies (of metal halides, carbonyls and RuO₄), all four methods put the way from the gaseous precursor to the film too far uphill, by a mean 1.6 to 1.9 eV a molecule (47% to 57% of the mean size). Their spread doesn't show this error, and how it's shared among the steps is unknown.", "That check is of clean faces. Among spectators only two values were checked, water's binding among O on Ru and CO's barrier to burning among O on Rh (with 0.44 of a layer, against the measured 0.5), and the mean absolute error was 0.18 eV (20% of the mean size) in rev-vdW-DF2, 0.33 (37%) in r²SCAN+rVV10, 0.18 (21%) in optB88-vdW and 0.27 (30%) in RPBE. These are too few for a pass.", "A lower arrangement may exist. A fragment that is no step's reactant has seldom had such a start.", "Of 161 random states and tops on covered faces, a search twice as long from another seed found one lower by over 0.1 eV for 29 (18%), by 1.12 eV at most, and only a higher one for 25. It found one for 1 of the 2 that had none.", "In 14 random cases with no spin in the narrower cells, VASP's r²SCAN+rVV10 gave the saddles' heights over their two ends within 0.008 eV of this program's on average (1.0% of their mean size), and 0.04 eV at worst."], "search": "The learned potential PET-MAD relaxed 56 starts, and then 32 changes to the lowest. The starts brought the free molecule down onto the layer or into a hole in it, or took its poses from the clean face, so a lower form may lie behind a barrier. Another learned potential relaxed the lowest again. DFT relaxed 5 of the proposed structures.", "reaction": "Ru(EtCp)2(g) → Ru(EtCp)2*", "its_energy_eV": {"covered": {"rev-vdW-DF2": -1.14, "r²SCAN+rVV10": -1.44, "optB88-vdW": -1.27, "RPBE": 1.1, "range": "2.54 eV, 205% of their mean size (0.30 eV without RPBE)", "signs": "differ, but only by RPBE's"}, "clean": {"rev-vdW-DF2": -1.45, "r²SCAN+rVV10": -1.83, "optB88-vdW": -1.45, "RPBE": 0.58}}, "rise_from_the_clean_face_eV": {"rev-vdW-DF2": 0.31, "r²SCAN+rVV10": 0.39, "optB88-vdW": 0.19, "RPBE": 0.52, "range": "0.33 eV, 94% of their mean size (0.20 eV without RPBE)", "signs": "agree"}, "in_rev-vdW-DF2": {"bonded": "C to 1 Ru (×2); C to 2 Ru; H to 1 Ru", "bonded_on_the_clean_face": "C to 1 Ru (×3); H to 1 Ru", "bonds_to_the_slab_Å": {"C28–Ru(s)": [2.4], "C30–Ru(s)": [2.36, 2.51], "H31–Ru(s)": [1.96], "C32–Ru(s)": [2.4]}, "own_bonds_Å": {"C2–C6": 1.53, "Ru1–C9": 2.2, "C6–C9": 1.5, "Ru1–C10": 2.18, "C9–C10": 1.44, "Ru1–C12": 2.17, "C10–C12": 1.43, "Ru1–C14": 2.17, "C12–C14": 1.44, "Ru1–C16": 2.18, "C9–C16": 1.44, "C14–C16": 1.43, "C18–C22": 1.52, "Ru1–C25": 2.2, "C22–C25": 1.5, "Ru1–C26": 2.19, "C25–C26": 1.43, "Ru1–C28": 2.19, "C26–C28": 1.45, "Ru1–C30": 2.25, "C28–C30": 1.48, "C30–H31": 1.15, "Ru1–C32": 2.21, "C25–C32": 1.45, "C30–C32": 1.48}, "bader_charge_e": -0.09, "bader_charges_e": {"Ru1": 0.62, "C2": 0.02, "C6": 0.07, "C9": -0.08, "C10": -0.11, "C12": -0.1, "C14": -0.1, "C16": -0.11, "C18": 0.03, "C22": 0.06, "C25": -0.08, "C26": -0.11, "C28": -0.2, "C30": -0.24, "C32": -0.2}, "work_function_eV": {"the_layer_alone": 4.08, "with_it": 3.47}, "wavenumbers_cm-1": "29 39 49 54 61 65 77 89 101 131 142 182 197 233 239 257 281 333 363 369 393 399 422 436 457 513 531 578 592 605 617 694 741 764 766 768 799 807 810 819 841 844 868 886 894 911 965 975 1003 1008 1029 1036 1044 1046 1056 1061 1094 1133 1143 1189 1212 1228 1240 1246 1273 1292 1296 1341 1346 1357 1358 1366 1379 1394 1419 1431 1431 1444 1447 1453 1455 2422 2757 2894 2920 2931 2931 2937 2992 2994 2999 3004 3087 3100 3113 3126 3137 3137 3145", "to_the_nearest_spectators_Å": ["H29–H(l) 2.12", "H20–H(l) 2.57"], "structure_Å": "Ru1 0.00 0.00 4.07; C2 -3.88 -0.03 3.88; H3 -3.31 -0.59 3.13; H4 -4.81 0.31 3.39; H5 -4.17 -0.73 4.68; C6 -3.09 1.15 4.42; H7 -2.87 1.86 3.61; H8 -3.70 1.70 5.16; C9 -1.79 0.77 5.09; C10 -1.43 -0.51 5.63; H11 -2.05 -1.40 5.62; C12 -0.12 -0.42 6.20; H13 0.42 -1.22 6.69; C14 0.35 0.93 6.01; H15 1.31 1.32 6.33; C16 -0.68 1.65 5.32; H17 -0.63 2.70 5.02; C18 2.84 -2.89 4.24; H19 3.11 -3.90 4.56; H20 3.67 -2.49 3.65; H21 2.73 -2.26 5.14; C22 1.55 -2.91 3.43; H23 0.73 -3.40 3.98; H24 1.71 -3.52 2.51; C25 1.09 -1.56 2.96; C26 1.84 -0.34 2.93; H27 2.86 -0.20 3.29; C28 1.05 0.69 2.28; H29 1.26 1.76 2.30; C30 -0.22 0.08 1.84; H31 -1.20 0.69 1.87; C32 -0.18 -1.32 2.31; H33 -1.03 -1.99 2.35; Ru(s) 1.40 0.85 -0.08; Ru(s) 0.01 -1.53 -0.07; Ru(s) -1.36 0.86 -0.07; H(l) 3.15 2.73 2.30; H(l) 4.66 -4.44 2.30"}, "run_times": ["a search for a fragment's layers with the learned potential PET-MAD (244 atoms): 4,527 s on 16 vCPUs (AMD EPYC).", "anneals by molecular dynamics, and relaxations with a learned potential, and not DFT (132 atoms): 118 s on one shared H100.", "relaxations with a learned potential, and not DFT, 2 runs (132 to 165 atoms): 2 s each on one shared H100.", "rev-vdW-DF2 relaxation of a slab in our DFT code, 9 runs (132 to 165 atoms): 571 to 2,166 s each on 16 vCPUs (AMD EPYC, Intel Xeon).", "rev-vdW-DF2 single point on a slab in our DFT code, with a search for lower electronic states, 2 runs (132 atoms): 73 to 783 s each on 16 vCPUs (AMD EPYC).", "a search for a fragment's poses with the learned potential PET-MAD (133 atoms): 593 s on 16 vCPUs (AMD EPYC).", "a search for a fragment's poses among spectators with the learned potential PET-MAD (165 atoms): 684 s on 16 vCPUs (AMD EPYC).", "a run of our DFT code that needed more memory, 3 runs (132 to 165 atoms): 205 to 488 s each on 16 vCPUs (AMD EPYC, Intel Xeon).", "rev-vdW-DF2 single point on a slab in our DFT code, with a search for lower electronic states, 3 runs (132 to 165 atoms): 666 to 853 s each on 32 vCPUs (AMD EPYC, Intel Xeon).", "r²SCAN+rVV10 single point on a slab in our DFT code, with a search for lower electronic states, 2 runs (132 to 165 atoms): 741 to 951 s each on 16 vCPUs (AMD EPYC, Intel Xeon).", "optB88-vdW single point on a slab in our DFT code, with a search for lower electronic states, 2 runs (132 to 165 atoms): 303 to 325 s each on 16 vCPUs (Intel Xeon).", "RPBE single point on a slab in our DFT code, with a search for lower electronic states, 2 runs (132 to 165 atoms): 238 to 428 s each on 16 vCPUs (Intel Xeon).", "rev-vdW-DF2 force constants of an adsorbate by finite differences in our DFT code, 6 runs (165 atoms): 1,409 to 5,117 s each on 16 vCPUs (AMD EPYC, Intel Xeon)."]}